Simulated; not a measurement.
{"formula": "CaGe2F6", "space_group": "C2/c", "property": "electronic permittivity and Born charges", "method": {"name": "HSE06 perturbation theory, with the ions held, on the structure from r²SCAN", "program": "dft", "known_error": "In our tests of HSE06 on 19 crystals without moments, the electronic permittivity was typically 2% from the measured one, and at worst 35% too low."}, "notes": ["The indices and the reflectance, at normal incidence, hold well below the gap and above the vibrations, and the polarisability is by Clausius and Mossotti's relation. A single permittivity is a mean over directions, and the single index and the reflectance follow from the mean electronic permittivity. The principal indices are listed lowest first, and the birefringence is their spread.", "Tensors have x along a and y in the plane of a and b, and a Born tensor is that of the atom at its site's listed position, with a row for each direction of the field. An element's sites are numbered in the structure's order.", "The structure's stability wasn't tested in HSE06.", "The remaining notes are on the crystal's structure and ground state.", "The gap of a halide in r²SCAN is typically 25 to 35% too narrow, by our tests."], "caution": "The crystal's structure or ground state is in some doubt; see the notes after the results.", "values": {"electronic_permittivity": 2.14, "refractive_index": 1.46, "principal_refractive_indices": [1.428, 1.459, 1.497], "birefringence": 0.069, "reflectance_below_the_gap": 0.035, "electronic_polarisability_Å3_per_formula_unit": 11.7, "electronic_permittivity_tensor": [[2.22, 0, 0.05], [0, 2.04, 0], [0.05, 0, 2.15]], "born_charges_e": [{"site": "Ca", "mean": 2.54, "tensor": [[2.79, 0, -0.1], [0, 2.27, 0], [0.16, 0, 2.55]]}, {"site": "Ge", "mean": 2.12, "tensor": [[2.09, -0.04, -0.15], [0.12, 2.09, 0.21], [-0.22, 0.11, 2.17]]}, {"site": "F1", "mean": -1.11, "tensor": [[-0.77, -0.42, -0.03], [-0.23, -1.94, -0.39], [0.02, -0.34, -0.63]]}, {"site": "F2", "mean": -1.14, "tensor": [[-2.16, 0.18, 0.13], [-0.08, -0.72, -0.04], [-0.08, 0.01, -0.52]]}, {"site": "F3", "mean": -1.14, "tensor": [[-0.55, -0.02, 0.1], [-0.06, -0.56, 0.23], [0.19, 0.23, -2.3]]}]}, "structure": {"cell": {"a": 11.062, "b": 8.427, "c": 8.383, "beta": 113.55}, "sites": [["Ca", "4e", 0, 0.236, 0.25], ["Ge", "8f", 0.3259, 0.3306, 0.232], ["F", "8f", 0.1204, -0.0384, 0.7029], ["F", "8f", 0.1589, 0.3834, 0.2176], ["F", "8f", 0.1229, 0.2279, 0.5378]], "relaxed_in": "r²SCAN", "starting_structure": "a calculated one from the Alexandria database"}, "ground_state": {"method": "r²SCAN", "program": "dft", "energy_above_hull_meV_per_atom": 62, "magnetic_order": "none"}, "notes_on_the_results": {"notes": ["The remaining notes are on the crystal's structure and ground state.", "The crystal's relaxation moved far from the starting structure.", "Another structure of this formula, one built by analogy in space group P-1, lies 27 meV per atom below the crystal."]}, "run_times": {"this_property": ["HSE06 single point (18 atoms, 9 k-points): 17 s on 16 vCPUs (Intel Xeon).", "HSE06 DFPT permittivity and Born charges with their ground state (18 atoms, 9 k-points, further k-points of its own for the field's response): 2.2 min on 16 vCPUs (Intel Xeon).", "Together these used 39 vCPU-minutes."]}}